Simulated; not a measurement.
{"formula": "MnBr2", "space_group": "P-3m1", "property": "relaxed structure and ground state", "method": {"name": "revPBE+D3", "program": "dft", "in_general": "The crystal is relaxed with density functional theory in a plane-wave PAW code, using revPBE+D3, with spin. That is revPBE, a GGA functional, with the D3(BJ) correction for dispersion forces. DFT starts from a learned potential's guess (PET-MAD or PET-OMat) where that lies near the starting structure, and from the starting structure too where the guess goes far. A few collinear magnetic orders are tried wherever a moment survives, and the relaxation keeps the starting symmetry unless such an order lowers it. All this is at 0 K, for perfectly ordered crystals, without zero-point energy, spin–orbit coupling or a Hubbard U."}, "caution": "Some of these results are doubtful; see the notes after them.", "structure": {"cell": {"a": 3.792, "c": 6.126}, "sites": [["Mn", "1a", 0, 0, 0], ["Br", "2d", "1/3", "2/3", 0.2496]], "relaxed_in": "revPBE+D3", "starting_structure": "a calculated one from the Materials Project", "before_relaxation": {"space_group": "P-3m1", "cell": {"a": 3.871, "c": 6.483}, "sites": [["Mn", "1a", 0, 0, 0], ["Br", "2d", "1/3", "2/3", 0.2321]]}}, "values": {"volume_Å3_per_atom": 25.42, "density_g_per_cm3": 4.68, "formation_energy_eV_per_atom": -0.915, "band_gap_eV": 2.01, "least_direct_gap_eV": 2.03, "magnetic_order": "antiferromagnetic", "net_spin_moment_μB_per_formula_unit": 0.0, "largest_atomic_spin_moment_μB": 4.38}, "notes_on_the_results": {"notes": ["Relaxed MnBr₂: space group P-3m1, 3 atoms in the primitive cell, 25.42 Å³ per atom, 4.68 g/cm³", "Neighbours: Mn has 6 Br at 2.67 Å [MnBr₆ octahedron]. Br has 3 Mn at 2.67 Å. The shortest Mn–Mn distance is 3.79 Å.", "The strongest bonds, judged by their lengths, form layers, and the shortest contact between those is Br–Br at 3.77 Å.", "DFT ends in this structure both from the starting structure and from a learned potential's guess.", "Formation energy: −0.915 eV per atom, from antiferromagnetic γ-Mn (space group I4/mmm, not its usual form) and solid Br₂ (space group Cmce).", "D3's coefficients for Mn aren't steady in this crystal. As its lengths go from 85% to 102%, their change moves D3's energy by 191 meV per atom, by the program s-dftd3. In our tests of HSE06+D3, crystals in which it moved by over 8 meV per atom typically came out 2% larger in volume than in r²SCAN+rVV10, and others 3% smaller. So this cell and its energy may be false.", "Magnetism: antiferromagnetic, with no net moment. Spins are opposed in 2/3 of the Mn–Mn pairs at 3.79 Å. The moments within atomic spheres, whose radii are about 0.4 of each atom's shortest bond and so grow with it, are Mn ±4.38, Br ±0.03 μB.", "This is the lowest state found from six collinear starts. On the structure relaxed from parallel spins, rougher runs with fewer k-points give the states these energies in meV per Mn, by the share of Mn–Mn pairs that are opposed: this order (2/3 at 3.81 Å, all at 6.12 Å and 1/3 at 6.60 Å), −21; 2/3 at 3.81 Å, none at 6.12 Å and 1/3 at 6.60 Å, −21; 2/3 at 3.81 Å, none at 6.12 Å and 2/3 at 6.60 Å, −19.7; 2/3 at 3.81 Å, all at 6.12 Å and 2/3 at 6.60 Å, −18.8; parallel, 0. With each relaxed and with the full k-points, this state lies 22 meV per Mn below parallel spins. The list leaves out further states, from −4.5 up.", "By our own fit to the orders' energies, the Mn–Mn pairs at 3.81 Å favour opposed spins, yet this order has 1/3 of them parallel. So a non-collinear order, which this search leaves out, is likely to be lower.", "This order shifts atoms by up to 0.03 Å, which is averaged out in the structure above. Before that averaging, Mn has 6 Br (2 at 2.66, 2 at 2.67 and 2 at 2.69 Å).", "Band gap (revPBE+D3): 2.01 eV, indirect. The least direct gap is 2.03 eV. That is in the zone of the magnetic cell, which is 4 times as large as the crystal's primitive cell and folds its bands."], "on_the_method": {"caveats": ["D3's coefficients for Mn aren't steady in this crystal. As its lengths go from 85% to 102%, their change moves D3's energy by 191 meV per atom, by the program s-dftd3. In our tests of HSE06+D3, crystals in which it moved by over 8 meV per atom typically came out 2% larger in volume than in r²SCAN+rVV10, and others 3% smaller. So this cell and its energy may be false.", "D3's coefficients change steeply with this crystal's size, which may have given it a false cell, energy, modulus or magnetic order."]}}, "run_times": {"this_calculation": ["revPBE+D3 single point, 10 runs (spin-polarised): from 4 s (3 atoms, 144 k-points) to 11 s (12 atoms, 48 k-points, light settings) on 4 vCPUs, summing to 52 s.", "revPBE+D3 relaxation, 5 runs (3 atoms, spin-polarised): from 5 s (144 k-points, 2 steps) to 9 s (864 k-points, 4 steps) on 4 vCPUs, summing to 34 s.", "revPBE+D3 relaxation, 2 runs (spin-polarised): 12 s (6 atoms, 432 k-points, 6 steps) and 15 s (12 atoms, 216 k-points, 5 steps) on 16 vCPUs (AMD EPYC).", "revPBE+D3 single point with band energies, 3 runs (12 atoms, 216 k-points, spin-polarised): from 8 s (bands at 20 k-points) to 39 s (bands at 50 k-points) on 16 vCPUs, summing to 81 s.", "s-dftd3, D3 dispersion energies at several volumes (3 atoms): 2 s on 4 vCPUs (Intel Xeon).", "Together these used 35 vCPU-minutes."]}}